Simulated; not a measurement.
{"formula": "Pd12Pt3Zn", "space_group": "P4/mmm", "property": "plasma frequency and Fermi velocity", "method": {"name": "r²SCAN", "program": "The DFT code and BoltzTraP2 26.3.1", "known_error": "In our tests on 28 metals, its plasma frequencies missed the measured ones by 13% in the median and were mostly too high, most of all in the magnets Fe and FeSn, at 1.7 and 2.6 times the measured."}, "notes": ["BoltzTraP2 interpolated the bands from 3900 irreducible k-points. The sums over the Fermi surface are at 300 K, without spin–orbit coupling. The plasma frequency is Drude's, unscreened. All electrons are taken to have one mean free path λ, which isn't calculated. Correlations that make electrons heavier are left out.", "These are the figures of the magnetic order that is given, and can change much with that order.", "The remaining notes are on the crystal's structure and ground state.", "The magnetic orders were compared without spin–orbit coupling, which is strong on Pt, and can change which is lowest."], "caution": "The crystal's structure or ground state is in some doubt; see the notes after the results.", "structure": {"cell": {"a": 3.9, "c": 15.653}, "sites": [["Pd", "1a", 0, 0, 0], ["Pd", "1b", 0, 0, 0.5], ["Pd", "2g", 0, 0, 0.2527], ["Pd", "4i", 0, 0.5, 0.1257], ["Pd", "4i", 0, 0.5, 0.3785], ["Pt", "1c", 0.5, 0.5, 0], ["Pt", "2h", 0.5, 0.5, 0.2506], ["Zn", "1d", 0.5, 0.5, 0.5]], "relaxed_in": "r²SCAN", "starting_structure": "a calculated one from the Alexandria database"}, "values": {"plasma_frequency_eV": 4.33, "rms_fermi_velocity_1e5_m_per_s": 2.66, "resistivity_times_mean_free_path_1e-16_ohm_m2": 9.28, "lowest_plasma_frequency_eV": 3.41, "highest_plasma_frequency_eV": 4.72, "resistivity_times_mean_free_path_along_best_axis_1e-16_ohm_m2": 7.92, "resistivity_times_mean_free_path_along_worst_axis_1e-16_ohm_m2": 14.2, "spin_polarisation_of_current_percent": 16}, "ground_state": {"method": "r²SCAN", "program": "dft", "energy_above_hull_meV_per_atom": 13, "magnetic_order": "ferromagnetic", "kind_of_order_is_decided_in_this_method": false}, "notes_on_the_results": {"notes": ["The plasma frequency is 4.72 eV in the ab plane and 3.41 along c, with a root mean square of 4.33.", "The resistivity times λ is 7.92 × 10⁻¹⁶ Ω m² in the ab plane and 14.2 along c, with a harmonic mean of 9.28.", "The mean plasma frequency is 3.30 eV for the majority spin and 2.80 eV for the minority spin, which add in squares. In these sums the two spins have 0.48 and 1.02 states per eV and atom, with root-mean-square velocities of 3.58 and 2.09 × 10⁵ m/s. With one relaxation time, the current's spin polarisation is 16%, in favour of the majority spin.", "The remaining notes are on the crystal's structure and ground state.", "The magnetic order is undecided, since the lowest states are too close to rank with confidence. DFT often gives a metal weak moments that the real one lacks, so this one's may not be real.", "Spin–orbit coupling takes the ground state's largest spin moment from 0.37 to 0.14 μB."]}, "run_times": {"this_property": ["r²SCAN single point with band energies, 37 runs (16 atoms, 1,152 k-points, spin-polarised): from 43 s (bands at 98 k-points) to 5.6 min (bands at 260 k-points) on 16 vCPUs, summing to 71 min.", "BoltzTraP2, band interpolation and Boltzmann transport, 5 runs (16 atoms): from 19 s (39 bands, 44 irreducible k-points) to 74 s (40 bands, 1,467 irreducible k-points) on 4 vCPUs (AMD EPYC), summing to 3.3 min.", "BoltzTraP2, band interpolation and Boltzmann transport (16 atoms, 40 bands, 3,900 irreducible k-points): 1.7 min on 32 vCPUs (AMD EPYC).", "Together these used 20 vCPU-hours."]}}